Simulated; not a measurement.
{"formula": "CH4O7P2Pu", "space_group": "P-1", "property": "Bader charges", "method": {"name": "r²SCAN+rVV10, with Bader's analysis of the density", "program": "our DFT code", "known_error": "In our tests on over 100 crystals, our DFT code's and VASP's mean charges of an element differed by 0.01 e in the median, and by about 0.3 e at most, in perchlorates, where our DFT code's match a calculation with all the electrons."}, "notes": ["Sites are numbered by element in the order of the structure's list, and are given only where an element's atoms differ by 0.05 e or more.", "A Bader charge is not an oxidation state: in a salt it's usually smaller, and in an alloy it also counts how the atoms share the space.", "Our own script averages the atoms' charges, and gives any maximum of the density on a bond between two like atoms of a non-metal or metalloid to those atoms.", "The values leave out spin–orbit coupling.", "The remaining notes are on the crystal's structure and ground state.", "A partly filled 5f shell has several states in r²SCAN, and a calculation can end in one that is up to 0.1 eV per atom above the lowest, with another gap and another ranking of the magnetic orders.", "r²SCAN puts the filled 5f levels of plutonium too high and the empty ones too low, so the real gap may be much wider than r²SCAN's, as it was by 1.5 to 2 eV in our tests of three dioxides.", "r²SCAN+rVV10 can choose the wrong magnetic order, or give one to a crystal that really has none."], "caution": "The crystal's structure or ground state is in some doubt; see the notes after the results.", "values": {"mean_charges_e": {"Pu": 2.69, "H": 0.36, "C": -1.36, "P": 3.7, "O": -1.45}, "charges_of_unlike_sites_e": {"H1": 0.64, "H2": 0.64, "H3": 0.12, "H4": 0.08, "H5": 0.07, "H6": 0.63, "H7": 0.1, "H8": 0.63, "O1": -1.49, "O2": -1.49, "O3": -1.49, "O4": -1.24, "O5": -1.49, "O6": -1.49, "O7": -1.49, "O8": -1.51, "O9": -1.5, "O10": -1.49, "O11": -1.48, "O12": -1.25, "O13": -1.49, "O14": -1.48}, "mean_basin_volumes_Å3": {"Pu": 15.9, "H": 3.7, "C": 12.3, "P": 3.4, "O": 15.8}}, "structure": {"cell": {"a": 8.608, "b": 8.655, "c": 9.533, "alpha": 70.78, "beta": 73.02, "gamma": 82.67}, "sites": [["Pu", "2i", 0.1752, 0.4336, 0.2176], ["Pu", "2i", 0.3041, 0.0395, 0.7884], ["H", "2i", 0.0139, 0.8146, 0.8954], ["H", "2i", 0.0623, 0.8002, 0.0482], ["H", "2i", 0.1744, 0.9227, 0.459], ["H", "2i", 0.2957, 0.7779, 0.3767], ["H", "2i", 0.3056, 0.5623, 0.5626], ["H", "2i", 0.3544, 0.7557, 0.0908], ["H", "2i", 0.4673, 0.4489, 0.6311], ["H", "2i", 0.4939, 0.6166, 0.0769], ["C", "2i", 0.1984, 0.8712, 0.3637], ["C", "2i", 0.3749, 0.5447, 0.6467], ["P", "2i", 0.0223, 0.7717, 0.3752], ["P", "2i", 0.235, 0.4567, 0.8307], ["P", "2i", 0.2753, 0.0272, 0.1846], ["P", "2i", 0.4789, 0.7287, 0.6065], ["O", "2i", 0.0296, 0.3414, 0.4596], ["O", "2i", 0.0689, 0.5427, 0.8323], ["O", "2i", 0.0719, 0.6747, 0.2593], ["O", "2i", 0.096, 0.8397, 0.936], ["O", "2i", 0.1069, 0.0968, 0.665], ["O", "2i", 0.17, 0.1836, 0.1887], ["O", "2i", 0.2308, 0.2758, 0.8427], ["O", "2i", 0.2638, 0.964, 0.0562], ["O", "2i", 0.3003, 0.4745, 0.9582], ["O", "2i", 0.3563, 0.8516, 0.6638], ["O", "2i", 0.3831, 0.3192, 0.3146], ["O", "2i", 0.3845, 0.6406, 0.1349], ["O", "2i", 0.4515, 0.2097, 0.569], ["O", "2i", 0.4525, 0.0514, 0.1723]], "relaxed_in": "r²SCAN+rVV10", "starting_structure": "a measured one from the Crystallography Open Database"}, "ground_state": {"method": "r²SCAN+rVV10", "program": "our DFT code", "energy_above_hull_meV_per_atom": 67, "magnetic_order": "ferromagnetic", "kind_of_order_is_decided_in_this_method": false}, "notes_on_the_results": {"notes": ["The remaining notes are on the crystal's structure and ground state.", "One or more listed phases that could matter here are left out of all this, since they fall under Schedule 2B of the Chemical Weapons Convention, which covers precursors. So the energy above the hull may be too low.", "The ground state's moments on plutonium are the spins alone, without the orbital moments that spin–orbit coupling brings. The real moments on plutonium, and their order, may be quite different, or they may vanish.", "The magnetic order is undecided, since the lowest states are too close to rank with confidence.", "The gap depends on the order: in r²SCAN+rVV10 and on the same k-points, another state, with opposed spins and no net moment, has a gap that is 0.07 eV wider."]}, "run_times": {"this_property": ["Our DFT code, r²SCAN+rVV10 single point with Bader charges (60 atoms, 96 k-points, spin-polarised): 18 min on 16 vCPUs (Intel Xeon)."]}}